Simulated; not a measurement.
{"formula": "Pb2ScInS5", "space_group": "Cmc2_1", "property": "Bader charges", "method": {"name": "r²SCAN, with Bader's analysis of the density", "program": "our DFT code", "known_error": "In our tests on over 100 crystals, our DFT code's and VASP's mean charges of an element differed by 0.01 e in the median, and by about 0.3 e at most, in perchlorates, where our DFT code's match a calculation with all the electrons."}, "notes": ["Sites are numbered by element in the order of the structure's list, and are given only where an element's atoms differ by 0.05 e or more.", "A Bader charge is not an oxidation state: in a salt it's usually smaller, and in an alloy it also counts how the atoms share the space.", "Our own script averages the atoms' charges, and gives any maximum of the density on a bond between two like atoms of a non-metal or metalloid to those atoms.", "The values leave out spin–orbit coupling.", "The remaining notes are on the crystal's structure and ground state.", "Without spin–orbit coupling, the gap in r²SCAN of a compound of Pb, Bi or Po can be far wider than the real one, as it is in PbTe and Bi₂Te₃.", "With spin–orbit coupling a gap in r²SCAN is usually too narrow, so it needn't be nearer the real one than the gap without."], "values": {"mean_charges_e": {"Pb": 1.12, "Sc": 1.88, "In": 1.31, "S": -1.09}, "charges_of_unlike_sites_e": {"Pb1": 1.09, "Pb2": 1.15, "S1": -1.01, "S2": -1.17, "S3": -1.2, "S4": -1.1, "S5": -0.95}, "mean_basin_volumes_Å3": {"Pb": 24.9, "Sc": 10.4, "In": 17.5, "S": 28.1}}, "structure": {"cell": {"a": 3.898, "b": 17.276, "c": 12.961}, "sites": [["Pb", "4a", 0, 0.1236, 0], ["Pb", "4a", 0, 0.133, 0.3532], ["Sc", "4a", 0, 0.2092, 0.6366], ["In", "4a", 0, 0.4497, 0.2248], ["S", "4a", 0, 0.0515, 0.6086], ["S", "4a", 0, 0.2873, 1.0007], ["S", "4a", 0, 0.3074, 0.2705], ["S", "4a", 0, 0.3559, 0.6507], ["S", "4a", 0, 0.4855, 0.8886]], "relaxed_in": "r²SCAN", "starting_structure": "a calculated one from the Alexandria database"}, "ground_state": {"method": "r²SCAN", "program": "our DFT code", "energy_above_hull_meV_per_atom": 18, "magnetic_order": "none"}, "run_times": {"this_property": ["Our DFT code, r²SCAN single point with Bader charges (18 atoms, 120 k-points): 61 s on 4 vCPUs (Intel Xeon)."]}}